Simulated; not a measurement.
{"formula": "Ti6Os7Al16", "space_group": "Fm-3m", "property": "magnetic ground state among collinear orders", "method": {"name": "r²SCAN", "program": "dft", "known_error": "On metals with no moment on V to Ni or in an f shell in our tests, it told rightly whether a magnet has a net moment or is an antiferromagnet in 4 of 7, gave moments to 7 of 18 that have no magnetic order, and made weak magnets' moments several times too large. Its competing phases and elements may have used any of our builds. Put on one zero, their energies agreed within 0.13 meV per atom in nine of ten, but about one magnetic run in fifty ended in another state."}, "notes": ["The moments are spins alone, and a site's is that within a sphere whose radius is about 0.4 of its atom's shortest bond.", "A label such as Os2 counts that element's sites, in the structure's order.", "The values with spin–orbit coupling rest on a further run, with no atom moved and the spins started along c. All the others leave it out."], "caution": "Some of these results are doubtful; see the notes after them.", "structure": {"cell": {"a": 12.12}, "sites": [["Ti", "24e", 0.284, 0, 0], ["Os", "4a", 0, 0, 0], ["Os", "24d", 0, 0.25, 0.25], ["Al", "32f", 0.1206, 0.1206, 0.1206], ["Al", "32f", 0.3424, 0.3424, 0.3424]], "relaxed_in": "r²SCAN", "starting_structure": "a calculated one from the Materials Project"}, "values": {"magnetic_order": "antiferromagnetic", "kind_of_order_is_decided_in_this_method": true, "net_moment_μB_per_formula_unit": 0.0, "site_moments_μB": {"Ti": [0.5, -0.5, 0.41, -0.41], "Os2": [0.04, -0.04, 0.0]}, "with_spin_orbit": {"sizes_of_spin_moments_μB": {"Ti": 0.37}}, "without_it_on_the_same_k_points": {"sizes_of_spin_moments_μB": {"Ti": 0.42}}, "list_of_orders": [{"order": "the ground state's order (spins opposed in 2/3 of the Ti–Ti pairs at 4.82 Å)", "energy_meV_per_magnetic_atom": -2.2}, {"order": "parallel spins (0.1 μB on Ti)", "energy_meV_per_magnetic_atom": 0}]}, "ground_state": {"method": "r²SCAN", "program": "dft", "energy_above_hull_meV_per_atom": 92}, "notes_on_the_results": {"notes": ["By their coarse meshes of k-points, the list's energies can be several meV off.", "Spins are parallel out to 3.70 Å, and opposed in 2/3 of the Ti–Ti pairs at 4.87 Å and in none at 5.24 Å. Only some starts reach its moments, and DFT often gives such a metal moments that the real one lacks, so this one's may not be real.", "This is the lowest state found from 11 collinear starts. The list's distances and energies, per Ti, are from rougher runs with fewer k-points, on the structure relaxed from parallel spins. With the two compared states relaxed and with the full k-points, this state lies 6.0 meV per Ti below the state without moments.", "In its magnetic order, a distortion strains the crystal by up to 0.3% and shifts atoms by up to 0.01 Å, which is averaged out in the structure that is given."]}}